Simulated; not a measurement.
{"formula": "C4H8N6O2", "space_group": "P2_1/c", "property": "effective masses", "method": {"name": "r²SCAN+rVV10 without spin–orbit coupling or phonons, as the bare bands' conductivity masses, averaged over each edge's carriers at 300 K", "program": "The DFT code and BoltzTraP2 26.3.1"}, "notes": ["A carrier's mass is the harmonic mean over directions.", "The distance to the next band is the least at one k-point, among the states within 0.1 eV of the edge.", "Values are capped at 50 mₑ. A heavier mass is only rough, and the interpolation's noise can make it far too light.", "The remaining notes are on the crystal's structure and ground state.", "In a crystal of molecules, the gap in r²SCAN+rVV10 was typically 35 to 45% narrower than by G₀W₀ in our tests."], "caution": "The crystal's structure or ground state is in some doubt; see the notes after the results.", "values": {"electron_mass_mₑ": 7.8, "electron_masses_by_direction_mₑ": {"along a": 2.9, "along b": 39, "normal to the ab plane": "over 50"}, "electron_density_of_states_mass_mₑ": 10, "effective_density_of_conduction_states_at_300_K_per_cm3": 8.2e+20, "conduction_bottom_at": "Γ", "distance_to_the_next_conduction_band_eV": 0.0, "hole_mass_mₑ": 4.8, "hole_masses_by_direction_mₑ": {"at 19° from [10−1]": 3.0, "at 35° from the normal to the bc plane": 4.3, "along b": 15}, "hole_density_of_states_mass_mₑ": 6.4, "effective_density_of_valence_states_at_300_K_per_cm3": 4e+20, "valence_top_at": "Γ", "distance_to_the_next_valence_band_eV": 0.0}, "structure": {"cell": {"a": 3.68, "b": 15.89, "c": 11.669, "beta": 103.31}, "sites": [["C", "4e", 0.055, 0.0299, 0.2638], ["C", "4e", 0.0742, 0.6891, 0.0146], ["C", "4e", 0.2543, 0.1916, 0.0491], ["C", "4e", 0.3351, 0.1953, 0.672], ["H", "4e", -0.0098, 0.0912, 0.6092], ["H", "4e", 0.1494, 0.0931, 0.2437], ["H", "4e", 0.2095, 0.0847, 0.9509], ["H", "4e", 0.3143, 0.6848, 0.6657], ["H", "4e", 0.4036, 0.5866, 0.0804], ["H", "4e", 0.4037, 0.0952, 0.7824], ["H", "4e", 0.4116, 0.6722, 0.1754], ["H", "4e", 0.5129, 0.0771, 0.0897], ["O", "4e", 0.2081, 0.5021, 0.8612], ["O", "4e", 0.2017, 0.498, 0.3146], ["N", "4e", -0.0135, 0.7672, 0.0378], ["N", "4e", 0.0814, 0.1513, 0.5893], ["N", "4e", 0.33, 0.1121, 0.0287], ["N", "4e", 0.3211, 0.6464, 0.094], ["N", "4e", 0.4228, 0.2251, 0.1544], ["N", "4e", 0.4928, 0.1551, 0.7691]], "relaxed_in": "r²SCAN+rVV10", "starting_structure": "a measured one from the Crystallography Open Database"}, "ground_state": {"method": "r²SCAN+rVV10", "program": "dft", "energy_above_hull_meV_per_atom": 40, "magnetic_order": "none"}, "notes_on_the_results": {"notes": ["Electrons, whose edge lies at Γ: 2.88 mₑ along a, 39.1 along b and 79 normal to the ab plane, with a harmonic mean of 7.79. Their density-of-states mass, with all bands and valleys, is 10.2 mₑ. At the edge's own wavevector, the next band lies 0.01 eV higher. Among the states within 0.1 eV of the edge, that vertical distance falls to zero.", "The remaining notes are on the crystal's structure and ground state.", "Its volume ends 7% smaller and its cell's a ends 7% shorter than in the measured structure from which it began. The calculation leaves out thermal and zero-point expansion."], "on_the_method": {"known_error": "We have no test on crystals of molecules or on bands as narrow as its electrons' and holes', whose masses depend strongly on the functional, and whose real carriers often hop as small polarons."}}, "run_times": {"this_property": ["r²SCAN+rVV10 single point with band energies, 6 runs (80 atoms, 16 k-points): from 13 s (bands at 33 k-points) to 1.7 min (bands at 320 k-points) on 16 vCPUs, summing to 5.7 min.", "BoltzTraP2, band interpolation and Boltzmann transport (80 atoms, 18 bands, 380 irreducible k-points): 4 s on 4 vCPUs (AMD EPYC).", "Together these used 91 vCPU-minutes."]}}